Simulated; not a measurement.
{"formula": "Ag2MnInS4", "space_group": "I-4", "property": "lattice thermal conductivity", "of": {"temperature_K": 600}, "method": {"name": "the phonons' Boltzmann equation with three-phonon, four-phonon and isotope scattering but none by electrons or spins, and wave-like tunnelling between branches, on forces from r²SCAN", "program": "The DFT code, phono3py 4.13 and FourPhonon 1.3, with our own scripts for the force constants", "known_error": "In our tests near 300 K, some in PBEsol, crystals that were too anharmonic for this method or had imaginary modes came out at 0.3 to 4 times the measured value."}, "notes": ["The crystal is taken as perfectly ordered, and any mixing of its elements on one kind of site, as in a solid solution, would usually lower the conductivity, and greatly if their masses differ widely.", "An element's sites are numbered in the order in which the structure lists them.", "The supercells' electrons are smeared by 0.2 eV, which weakens any anomaly that comes from the Fermi surface.", "Wavevectors q are in the reciprocal axes of the conventional cell.", "The remaining notes are on the crystal's structure and ground state.", "Without a U, r²SCAN can turn an insulating sulfide or selenide with moments into a metal, as r²SCAN did GaV₄S₈ in our tests, though most such metals had no gap in HSE06 either.", "r²SCAN can give a metal moments that are too large, or that the real one lacks, and can choose the wrong order."], "caution": "Some of these results are doubtful; see the notes after them.", "values": {"conductivity_W_per_m_K": null}, "structure": {"cell": {"a": 5.762, "c": 11.118}, "sites": [["Ag", "2a", 0, 0, 0], ["Ag", "2c", 0, 0.5, 0.25], ["Mn", "2b", 0, 0, 0.5], ["In", "2d", 0, 0.5, 0.75], ["S", "8g", 0.2327, 0.2394, 0.6201]], "relaxed_in": "r²SCAN", "starting_structure": "a calculated one from the Alexandria database"}, "ground_state": {"method": "r²SCAN", "program": "dft", "energy_above_hull_meV_per_atom": 45, "magnetic_order": "ferromagnetic"}, "notes_on_the_results": {"notes": ["The conductivity isn't settled, since in displacements as large as thermal motion's at 600 K the cubic forces are 37.0% of the harmonic ones, and we trust force constants of the lattice at rest only up to 30%. Its phonons' widths are on average 7.7% of their frequencies. The fitted force constants give no imaginary phonon.", "The solution itself came to 0.76 W/(m K), as a mean over directions. That and the figures below may be far off, and count as no values. In our tests, crystals that were too anharmonic mostly came out at 0.4 to 0.9 times their measured conductivities, but CuI at 4 times. The force constants were fitted to the forces in 178 randomly displaced supercells, without the long-range forces of Born charges, which need a gap.", "By direction, the solution came to 0.75 W/(m K) in the plane of a and b, and 0.79 along c.", "The forces are those of the ferromagnetic state that was calculated, at 0 K. Heat that the spins carry is left out, and so is their scattering of phonons. That scattering would lower the lattice's part, above all where the spins are disordered. In r²SCAN the crystal has no gap, or one of under 0.1 eV. Heat that electrons carry, which is most of a good metal's, is left out, and so is their scattering of phonons. In our test, InAs, InSb and black phosphorus, whose calculated gaps are under 0.1 eV, came within 13% of their measured conductivities. Cu, TiC and θ-TaN came within 15% of the lattice's part in published calculations that have that scattering, but W was 4 times as high. Al was about 2 to 3.5 times as high as published even without it. TiN, HfN, TaC and NbC, which were checked for their high values, were 4 to 9 times as high as published lattice parts.", "The heat capacity is 1.76 MJ/(m³ K). In displacements as large as classical thermal motion's, the cubic forces are 37% of the harmonic ones. The strongest bonds set that figure, which says little of a loosely held atom. Over all the modes, most of which carry little heat, the phonons' widths are on average 7.7% of their frequencies, and would be 3.8% without four-phonon scattering. Four-phonon collisions make 46% of the scattering of those that carry the heat.", "Half of the heat is carried by phonons below 23 cm⁻¹, and nine tenths below 58, in a spectrum that reaches 329 and whose widest gap runs from 158 to 205. Half is carried by free paths of over 20 nm, in modes that hold 0.47% of the heat capacity. Half is carried by phonons that are faster than 1.7 km/s, and half by those that live longer than 12 ps. These medians follow whichever modes still carry the heat, so more scattering can raise them.", "By frequency, in steps of 10 cm⁻¹ from zero, the shares of the heat are 4, 30, 33, 15, 5, 4, 2, 1, 1 and 2%, with 4% above 100. By branch, counted from the lowest at each wavevector, the first 6 carry 34, 34, 17, 1, 5 and 2%, and the other 18 together 9%.", "These are the 8 modes with the largest shares of the heat on this mesh of 1,210 wavevectors, each with its number of equivalent wavevectors, its frequency, speed and lifetime, and their joint share: branch 2 at q = (1/11, 0, 0), ×4, 11 cm⁻¹, 2.0 km/s, 72 ps, 6.1%; branch 3 at q = (1/11, 0, 0), ×4, 21 cm⁻¹, 3.9 km/s, 16 ps, 5.1%; branch 3 at q = (0, 0, 1/5), ×2, 23 cm⁻¹, 3.6 km/s, 25 ps, 4.1%; branch 2 at q = (1/11, 0, 1/5), ×8, 16 cm⁻¹, 1.9 km/s, 25 ps, 3.7%; branch 1 at q = (1/11, 0, 0), ×4, 10 cm⁻¹, 1.9 km/s, 46 ps, 3.5%; branch 1 at q = (1/11, 0, 1/5), ×8, 9 cm⁻¹, 1.2 km/s, 49 ps, 3.0%; branch 3 at q = (1/11, 0, 1/5), ×8, 32 cm⁻¹, 3.6 km/s, 5.3 ps, 2.8%; branch 1 at q = (1/11, 1/11, 1/5), ×8, 14 cm⁻¹, 1.4 km/s, 33 ps, 2.3%. The modes nearest Γ also stand for the longer waves that the mesh misses, so their shares, and those of the lowest frequencies, depend on the mesh. The four-phonon rates are sampled at random, so the lifetime and share of a mode that is scattered mostly that way can be far off.", "It would be 94% higher without four-phonon scattering, the same with one isotope of each element, and the same by relaxation times, which treat every collision as resisting the flow. The rise without four-phonon scattering is more than those collisions' share suggests, partly since it rests on modes with little other scattering, which are sampled coarsely. Tunnelling between modes gives 20% of it, or 0.15 W/(m K), which is left out of the shares of the heat above. Our own correction for the longest sound waves, which phono3py's mesh samples poorly, gives 13% of the conductivity. In grains of 100 nm, whose walls scatter every phonon, it is 0.61 W/(m K), or 80% as much. That includes 0.15 W/(m K) of tunnelling, which was calculated again with the walls' scattering added to the modes' widths. Of the heat in those grains, tunnelling aside, half is carried below 27 cm⁻¹ and nine tenths below 74, and the lowest three branches carry 79%. With tunnelling, the conductivity within such a grain is 0.61 W/(m K) along a, 0.61 along b and 0.62 along c. Tunnelling isn't calculated again for the mean values without four-phonon scattering and with one isotope of each element, but is held at 0.15 W/(m K).", "By the fitted force constants, the lowest optical mode at Γ is 43 cm⁻¹, moving the atoms mostly perpendicular to c, with 80% of its kinetic energy on Ag (41% on Ag1 and 38% on Ag2) and 13% on S; and the lowest mode of the waves that double the cell, at q = (1/2, 0, 1/2), is 33 cm⁻¹, with 53% of its kinetic energy on Ag (45% on Ag1), 23% on In and 18% on S. Under 40 cm⁻¹ the fit can be off by tens of cm⁻¹, and can hide a weak instability. A mode can be low because its atoms are heavy, so these shares needn't show which atom is held most loosely.", "At 600 K its phonons are strongly damped. Heat then also shifts their frequencies, which is left out, and can change the value by a third or more.", "A separate calculation of its harmonic spectrum, by frozen waves, found no imaginary mode at its own wavevectors.", "The remaining notes are on the crystal's structure and ground state.", "The Mn ions lie on a symmetry axis and, by a rough count from the net moment, may have their d level partly filled. Uniform strains that split it led to no clearly lower state, but no run started from a Jahn–Teller distortion that alternates from ion to ion. So r²SCAN could have missed a gap that needs such a distortion, or an order of the orbitals or charges."]}, "run_times": {"this_property": ["Drawing of randomly displaced supercells: 1 s on 4 vCPUs (AMD EPYC).", "r²SCAN single point, 182 runs (spin-polarised): from 24 s (24 atoms, 32 k-points) to 2.4 min (40 atoms, 60 k-points) on 16 vCPUs (Intel Xeon), summing to 2.6 h.", "phono3py and FourPhonon, phonon Boltzmann transport with three-phonon scattering and randomly sampled four-phonon processes, after a fit of force constants to given forces (8 atoms, 1,210 three-phonon q-points): 2.1 min on 16 vCPUs (AMD EPYC).", "Together these used 42 vCPU-hours."]}}